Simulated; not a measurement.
{"formula": "La7Ni3", "space_group": "P6_3mc", "property": "Raman spectrum", "method": {"name": "harmonic modes at Γ, from force constants by perturbation theory in r²SCAN", "program": "The DFT code, with our own scripts for the modes and their symmetries", "known_error": "In our tests on 8 metals, half of 23 measured Raman lines were met within 2.1%, but three were 13 to 15% off."}, "notes": ["The lines' areas aren't calculated.", "The k-points can move a metal's low modes far: in our tests a denser mesh raised one by half in one metal, and made a large imaginary one real in another."], "caution": "Some of these results are doubtful; see the notes after them.", "values": {"lines_allowed_by_symmetry": 25, "strongest_line_cm-1": null, "strongest_line_percent_of_area": null, "strongest_line_efficiency_1e-9_per_cm_per_sr": null, "total_efficiency_1e-9_per_cm_per_sr": null, "lines": [{"frequency_cm-1": 34, "symmetry": "E2", "kinetic_energy_and_motion": "La 93%"}, {"frequency_cm-1": 40, "symmetry": "A1", "kinetic_energy_and_motion": "La 88%"}, {"frequency_cm-1": 42, "symmetry": "E1", "kinetic_energy_and_motion": "La 96%"}, {"frequency_cm-1": 50, "symmetry": "E2", "kinetic_energy_and_motion": "La 92%"}, {"frequency_cm-1": 51, "symmetry": "E1", "kinetic_energy_and_motion": "La 97%"}, {"frequency_cm-1": 55, "symmetry": "E2", "kinetic_energy_and_motion": "La 99%"}, {"frequency_cm-1": 61, "symmetry": "E1", "kinetic_energy_and_motion": "La 70%, Ni 30%"}, {"frequency_cm-1": 70, "symmetry": "E2", "kinetic_energy_and_motion": "La 75%, Ni 25%"}, {"frequency_cm-1": 71, "symmetry": "E1", "kinetic_energy_and_motion": "Ni 64%, La 36%"}, {"frequency_cm-1": 74, "symmetry": "E2", "kinetic_energy_and_motion": "La 61%, Ni 39%"}, {"frequency_cm-1": 79, "symmetry": "E2", "kinetic_energy_and_motion": "La 68%, Ni 32%"}, {"frequency_cm-1": 82, "symmetry": "A1", "kinetic_energy_and_motion": "La 76%, Ni 24%"}, {"frequency_cm-1": 87, "symmetry": "E1", "kinetic_energy_and_motion": "La 85%"}, {"frequency_cm-1": 89, "symmetry": "A1", "kinetic_energy_and_motion": "La 90%"}, {"frequency_cm-1": 91, "symmetry": "E1", "kinetic_energy_and_motion": "La 89%"}, {"frequency_cm-1": 94, "symmetry": "E2", "kinetic_energy_and_motion": "La 69%, Ni 31%"}, {"frequency_cm-1": 95, "symmetry": "A1", "kinetic_energy_and_motion": "La 63%, Ni 37%"}, {"frequency_cm-1": 101, "symmetry": "E2", "kinetic_energy_and_motion": "La 85%, Ni 15%"}, {"frequency_cm-1": 102, "symmetry": "E1", "kinetic_energy_and_motion": "Ni 58%, La 42%"}, {"frequency_cm-1": 107, "symmetry": "A1", "kinetic_energy_and_motion": "La 90%"}, {"frequency_cm-1": 111, "symmetry": "E1", "kinetic_energy_and_motion": "La 63%, Ni 37%"}, {"frequency_cm-1": 117, "symmetry": "E2", "kinetic_energy_and_motion": "Ni 60%, La 40%"}, {"frequency_cm-1": 122, "symmetry": "E2", "kinetic_energy_and_motion": "Ni 81%, La 19%"}, {"frequency_cm-1": 131, "symmetry": "E1", "kinetic_energy_and_motion": "Ni 62%, La 38%"}, {"frequency_cm-1": 133, "symmetry": "A1", "kinetic_energy_and_motion": "Ni 91%"}], "optical_modes_by_where_symmetry_allows_them": {"Raman": "10E2", "Raman and infrared": "6A1 + 9E1", "neither Raman nor infrared": "3A2 + 7B1 + 3B2"}}, "structure": {"cell": {"a": 10.026, "c": 6.533}, "sites": [["La", "2b", "1/3", "2/3", 0], ["La", "6c", 0.1257, 0.8743, 0.2274], ["La", "6c", 0.4627, 0.5373, 0.546], ["Ni", "6c", 0.1873, 0.8127, 0.7703]], "relaxed_in": "r²SCAN", "starting_structure": "a measured one from the Crystallography Open Database"}, "ground_state": {"method": "r²SCAN", "program": "dft", "energy_above_hull_meV_per_atom": 0, "magnetic_order": "none"}, "notes_on_the_results": {"notes": ["In r²SCAN the crystal has no gap, so any laser would be in resonance.", "A separate calculation of its harmonic spectrum, by frozen waves, found no imaginary mode at its own wavevectors."]}, "run_times": {"this_property": ["r²SCAN DFPT Γ-point phonons with their ground state (20 atoms, 200 k-points): 1.9 h on 16 vCPUs (AMD EPYC)."]}}